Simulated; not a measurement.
{"formula": "Cu3AsO4", "space_group": "I-42m", "property": "relaxed structure and formation energy", "method": {"name": "r²SCAN", "program": "dft", "known_error": "On oxides and halides in our tests, it missed measured formation enthalpies by 0.07 eV per atom and volumes by 1% on average. Its competing phases and elements may have used any of our builds. Put on one zero, their energies agreed within 0.13 meV per atom in nine of ten, but about one magnetic run in fifty ended in another state."}, "notes": ["A learned potential took the relaxation's first steps, and DFT finished it. No distortion of lower symmetry was looked for, except any that an order of spins or orbitals brings, so the crystal may be unstable against one.", "The hull is built from a list of measured and predicted phases of these elements, in the same method. Most of those were relaxed by a learned potential and then loosely by DFT, which in a few left the potential's cell as it was.", "In our tests the cohesive energies of 22 transition metals missed by 0.4 eV per atom on average, and a compound carries its elements' errors in proportion.", "A label such as Cu1 counts that element's sites, in the structure's order.", "The formation energy is relative to fcc Cu, black As (not its usual form) and O₂ molecules.", "r²SCAN binds monovalent Cu in oxides too weakly against divalent Cu and the metal, by about 0.1 eV for each Cu atom in our test against measurement. So it makes Cu₂O unstable against CuO and Cu, though the real one is stable.", "r²SCAN puts Cu's and Ag's filled d levels too high, so such a compound's gap is typically 0.8 to 1.5 eV too narrow, and can close."], "caution": "Some of these results are doubtful; see the notes after them.", "structure": {"cell": {"a": 4.576, "c": 9.147}, "sites": [["Cu", "2a", 0, 0, 0], ["Cu", "4d", 0, 0.5, 0.25], ["As", "2b", 0, 0, 0.5], ["O", "8i", 0.2169, 0.2169, 0.3911]], "relaxed_in": "r²SCAN", "before_relaxation": {"source": "a calculated one from the Open Quantum Materials Database", "space_group": "I-42m", "cell": {"a": 4.592, "c": 9.115}, "sites": [["Cu", "2a", 0, 0, 0], ["Cu", "4d", 0, 0.5, 0.25], ["As", "2b", 0, 0, 0.5], ["O", "8i", 0.2195, 0.2195, 0.3892]]}}, "values": {"formation_energy_eV_per_atom": -0.723, "energy_above_hull_meV_per_atom": 157, "cohesive_energy_eV_per_atom": 3.96, "band_gap_eV": 0.0, "states_at_fermi_level_per_eV_per_atom": 0.25, "unenhanced_sommerfeld_coefficient_mJ_per_K2_per_mol_of_atoms": 0.59, "density_g_per_cm3": 5.71, "volume_Å3_per_atom": 11.97, "magnetic_order": "none", "dimensions_of_bonding": 3, "is_polar": false, "nearest_neighbours_Å": {"As–O": 1.72, "Cu–O": 2.08}, "neighbours": {"Cu1": "4 O at 2.09 Å [CuO₄ tetrahedron, angles 103 to 123°]", "Cu2": "4 O at 2.08 Å [CuO₄ tetrahedron, angles 103 to 113°]", "As": "4 O at 1.72 Å [AsO₄ tetrahedron]", "O": "1 As at 1.72 Å and 3 Cu (2 at 2.08 and 1 at 2.09 Å)"}, "shortest_distances_of_other_pairs_Å": {"Cu–Cu": 3.23}, "lowest_mixture_of_other_formulas": [{"formula": "CuO", "space_group": "C2/c", "share_of_atoms": 0.5, "formation_energy_eV_per_atom": -0.771, "structure_is_from": "the Materials Project"}, {"formula": "CuAs2O4", "space_group": "P4_2/mbc", "share_of_atoms": 0.438, "formation_energy_eV_per_atom": -1.13, "structure_is_from": "the Materials Project"}, {"formula": "Cu", "share_of_atoms": 0.062}], "energy_above_that_mixture_meV_per_atom": 157}, "notes_on_the_results": {"notes": ["The states at the Fermi level are averaged over about 0.1 eV. Its bands overlap so little that this average may be what gives it most of them, so they and the Sommerfeld coefficient are only rough.", "Through its 4 O, each Cu shares corners with 8 Cu (Cu–O–Cu 102°) and 4 As. Through its 4 O, As shares corners with 12 Cu.", "Another structure of this formula, one built by analogy with a form of Ag₃AsO₄, in space group P-43n, lies 12 meV per atom above the crystal.", "No lower state came from starting with parallel or opposed spins.", "It has no gap, as the valence and conduction bands overlap, by at least 0.15 eV."]}, "run_times": {"relaxation_and_ground_state": ["The learned potential PET-MAD, first guess at the structure, which DFT may not use (8 atoms): 13 s on 4 vCPUs (Intel Xeon).", "r²SCAN single point, 11 runs: from 5 s (8 atoms, 200 k-points, light settings) to 30 s (8 atoms, 200 k-points, spin-polarised, light settings) on 4 vCPUs, summing to 2.7 min.", "r²SCAN relaxation (8 atoms, 400 k-points, 5 steps): 15 s on 4 vCPUs (Intel Xeon 6975P-C).", "r²SCAN single point with band energies, 4 runs (8 atoms, 432 k-points): from 6 s (bands at 13 k-points) to 28 s (bands at 659 k-points) on 4 vCPUs, summing to 69 s.", "Together these used 17 vCPU-minutes."]}}